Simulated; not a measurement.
{"formula": "Ge3N4", "space_group": "Fd-3m", "property": "point defect", "of": {"defect": "As on Ge's site", "site": ["Ge", "16d", 0.5, 0.5, 0.5]}, "method": {"name": "DD-RSH-CAM supercell at one k-point, with the atoms held where r²SCAN left them after a search in PBEsol, and corrected for its size", "program": "VASP 6.6.1, with our DFT code for the band gap and the permittivities, and pydefect 0.10.1 for the correction", "known_error": "Seventeen donors' levels were 0.19 eV from measured ones on average, but the six deeper than 0.1 eV were 0.4 off and the worst 1.7."}, "notes": ["VASP then ran DD-RSH-CAM on four of the defect's structures and on the perfect cell, with the atoms held. Those are the states that were stable in r²SCAN or might become so, and the hybrid hasn't tested any other charge. The valence-band top is the perfect cell's highest level, moved by r²SCAN's step from its k-point to the true top, and the gap of 3.8 eV is DD-RSH-CAM's by our DFT code. DD-RSH-CAM's share of exact exchange falls from 100% at short range to 16% at long range, which is the inverse of the crystal's electronic permittivity, and is half way between at 0.3 Å.", "Only the nearest neighbours are listed, so longer bonds may be left out.", "The remaining notes are on the crystal's structure and ground state.", "The gap in r²SCAN is typically 20 to 30% too narrow, by our tests."], "caution": "Some of these results are doubtful; see the notes after them.", "values": {"host_band_gap_eV": 3.83, "stable_charges": null, "transition_levels": [{"charges": "+1/-1", "above_valence_band_eV": null, "below_conduction_band_eV": null}]}, "structure": {"origin_choice": 2, "cell": {"a": 8.215}, "sites": [["Ge", "8a", 0.125, 0.125, 0.125], ["Ge", "16d", 0.5, 0.5, 0.5], ["N", "32e", 0.2581, 0.2581, 0.2581]], "relaxed_in": "r²SCAN", "starting_structure": "a calculated one from the Materials Project"}, "ground_state": {"method": "r²SCAN", "program": "our DFT code", "energy_above_hull_meV_per_atom": 108, "magnetic_order": "none"}, "notes_on_the_results": {"notes": ["Charges from +1 to −1 were calculated, in a supercell of 84 atoms whose images lie 10.1 Å apart. There, at one mean-value k-point, away from Γ, VASP relaxed eight defect structures with PBEsol, and then, with r²SCAN, the best at each charge that the defect held. A relaxation stops, often at its first step in the second functional, once it is predicted to gain under 4 meV more in the first or 8 meV in the second, and that gain is counted. One that runs out of steps may have up to 50 meV left. The size correction (after Kumagai and Oba) uses a static permittivity of 14.8. Of two sites it is on the one that is lowest at a charge of +1, by 0.34 eV in PBEsol. Its other charges were started only there, and on another site its levels may differ.", "As the Fermi level rises through the gap, the defect's charge seems to go from +1 to −1. (+1/−1) isn't settled: at a charge of 0, the study in r²SCAN, with self-interaction taken out, traps its electron, and the hybrid binds it less than that study does, and by under 0.6 eV if at all, on a structure from that study. Whatever that state's energy, the charges +1 and −1 cross 3.53 eV above the valence-band top and 0.31 eV below the conduction-band bottom, so the donor level is at least that deep. The charge of −1 may not be stable at all, since the state at a charge of 0 may lie lower.", "Counting from the valence-band top, the study from r²SCAN's energies, in HSE06's gap of 3.4 eV, has (+1/0) at 3.08 eV; (0/−1) unsettled at 3.36 eV. That puts (+1/0) 0.36 eV below HSE06's conduction-band bottom. That study's energy at a charge of 0 isn't plain r²SCAN's, whose self-interaction tends to spread a carrier. The trapped electron's energy is taken from its orbital, as calculated in the same structure without that carrier. Not all of that study's levels are settled.", "At a charge of +1, it has 6 N at 1.95 Å, where Ge had 6 N at 1.99 Å. At a charge of −1, it has 6 N at 2.09 Å, where Ge had 6 N at 1.99 Å.", "With self-interaction taken out, the study in r²SCAN traps an electron 0.36 eV from the conduction-band bottom, at a charge of 0. Methods can differ by half an eV or more on such a carrier, even on one structure.", "These further numbers aren't settled. A state at a charge of 0 isn't counted, since a carrier is bound less than in r²SCAN with its self-interaction taken out. If it is counted, then by DD-RSH-CAM's own states, at +1, 0 and −1, the metastable (+1/0) lies 0.29 eV below the conduction-band bottom.", "The remaining notes are on the crystal's structure and ground state.", "The crystal lies 108 meV per atom above another structure of this formula, one from the Materials Project in space group P31c."]}, "run_times": {"this_property": ["Our DFT code, r²SCAN DFPT permittivity and Born charges with their ground state (14 atoms, 5×5×5 k-mesh, further k-points of its own for the field's response): 10 s on 16 vCPUs (AMD EPYC).", "Our DFT code, RPA@r²SCAN dielectric matrix at one q-point with its ground state (14 atoms, 4 k-points, 1,244 empty bands, 150 eV screening cutoff): 7 s on 16 vCPUs (AMD EPYC).", "Our DFT code, DD-RSH-CAM single point (14 atoms, 4×4×4 k-mesh): 9 s on 16 vCPUs (AMD EPYC).", "Our DFT code, DD-RSH-CAM's screened stand-in single point with band energies (14 atoms, 4×4×4 k-mesh, bands at 1 k-point): 22 s on 16 vCPUs (AMD EPYC).", "Our DFT code, r²SCAN single point (14 atoms, 4×4×4 k-mesh): 5 s on 4 vCPUs (AMD EPYC).", "Our DFT code, HSE06 single point with band energies (14 atoms, 4×4×4 k-mesh, bands at 1 k-point): 16 s on 16 vCPUs (AMD EPYC).", "Our DFT code, r²SCAN single point with band energies (14 atoms, 5×5×5 k-mesh, bands at 4 k-points): 6 s on 4 vCPUs (AMD EPYC).", "Our DFT code, r²SCAN DFPT Γ-point phonons, permittivity and Born charges with their ground state (14 atoms, 5×5×5 k-mesh, further k-points of its own for the field's response): 42 s on 4 vCPUs (AMD EPYC 9R45).", "pydefect, finite-size charge corrections, 14 runs: 2 to 3 s each on 4 vCPUs (AMD EPYC), summing to 35 s.", "Its runs, timed or not, include those on the perfect crystal, and the semilocal search for the defect's structures."]}}